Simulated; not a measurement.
{"formula": "VSiO3", "space_group": "C2/c", "property": "infrared spectrum", "method": {"name": "r²SCAN+U (U = 1 eV on V), from the harmonic vibrations at Γ and the Born charges, with those charges from Berry phases, and with the electronic permittivity in HSE06", "program": "dft", "known_error": "In our tests of r²SCAN on 200 measured infrared and Raman lines of 41 crystals, half of the frequencies were within 1.6% and nine in ten within 7%, soft ones worst, but no intensity was compared with a measurement; none of those tests was on a magnet."}, "notes": ["In our tests HSE06's electronic permittivity was 5% below the measured one in MnO, and 7 to 25% below PBEsol+U's in four oxides.", "By symmetry, the optical modes are 14Ag + 16Bg, seen in Raman spectra alone; and 13Au + 14Bu, seen in infrared spectra alone.", "Only a few kinds of bond are examined in naming a mode's motion, so it may also stretch others.", "The lines are at their harmonic, transverse frequencies. Stability away from Γ wasn't calculated. Intensities are areas, averaged over directions and for a mole of the formula as it's written. A relative one has the largest as 100, and is null where symmetry forbids the line. Brackets give the direction of the field that is absorbed. Only the main shares of the kinetic energy are given.", "The remaining notes are on the crystal's structure and ground state.", "In our tests on oxides, the gap in r²SCAN with a U missed measured ones by 0.5 eV on average, and was about as often too wide as too narrow.", "r²SCAN+U can choose the wrong magnetic order, or give one to a crystal that really has none."], "values": {"infrared_active_lines": 27, "strongest_line_cm-1": 915, "its_intensity_km_per_mol": 611, "total_intensity_km_per_mol": 3449, "highest_polar_longitudinal_frequency_cm-1": 1130, "lines": [{"frequency_cm-1": 142, "symmetry": "Bg", "relative_intensity": null, "raman_active": true, "kinetic_energy": "V 43%, O 33%, Si 24%"}, {"frequency_cm-1": 162, "symmetry": "Ag", "relative_intensity": null, "raman_active": true, "kinetic_energy": "V 37%, O 37%, Si 26%"}, {"frequency_cm-1": 182, "symmetry": "Bu (⊥ b)", "relative_intensity": 1, "raman_active": false, "kinetic_energy": "V 67%, O 27%"}, {"frequency_cm-1": 182, "symmetry": "Bg", "relative_intensity": null, "raman_active": true, "kinetic_energy": "O 45%, V 40%, Si 15%"}, {"frequency_cm-1": 185, "symmetry": "Ag", "relative_intensity": null, "raman_active": true, "kinetic_energy": "O 45%, Si 29%, V 26%"}, {"frequency_cm-1": 190, "symmetry": "Bg", "relative_intensity": null, "raman_active": true, "kinetic_energy": "V 50%, O 46%"}, {"frequency_cm-1": 202, "symmetry": "Ag", "relative_intensity": null, "raman_active": true, "kinetic_energy": "V 48%, O 33%, Si 19%"}, {"frequency_cm-1": 206, "symmetry": "Bg", "relative_intensity": null, "raman_active": true, "kinetic_energy": "V 85%"}, {"frequency_cm-1": 218, "symmetry": "Bu (⊥ b)", "relative_intensity": 1, "raman_active": false, "kinetic_energy": "O 54%, V 30%, Si 16%"}, {"frequency_cm-1": 226, "symmetry": "Au (∥ b)", "relative_intensity": 0, "raman_active": false, "kinetic_energy": "O 47%, V 40%"}, {"frequency_cm-1": 243, "symmetry": "Bu (⊥ b)", "relative_intensity": 1, "raman_active": false, "kinetic_energy": "V 65%, O 32%"}, {"frequency_cm-1": 253, "symmetry": "Au (∥ b)", "relative_intensity": 4, "raman_active": false, "kinetic_energy": "V 65%, O 27%"}, {"frequency_cm-1": 255, "symmetry": "Bg", "relative_intensity": null, "raman_active": true, "kinetic_energy": "V 71%, O 24%"}, {"frequency_cm-1": 287, "symmetry": "Bu (⊥ b)", "relative_intensity": 2, "raman_active": false, "kinetic_energy": "O 48%, V 38%"}, {"frequency_cm-1": 299, "symmetry": "Ag", "relative_intensity": null, "raman_active": true, "kinetic_energy": "O 44%, V 41%, Si 15%"}, {"frequency_cm-1": 310, "symmetry": "Ag", "relative_intensity": null, "raman_active": true, "kinetic_energy": "O 77%"}, {"frequency_cm-1": 316, "symmetry": "Bu (⊥ b)", "relative_intensity": 21, "raman_active": false, "kinetic_energy": "O 58%, V 29%"}, {"frequency_cm-1": 326, "symmetry": "Au (∥ b)", "relative_intensity": 1, "raman_active": false, "kinetic_energy": "O 86%"}, {"frequency_cm-1": 333, "symmetry": "Bg", "relative_intensity": null, "raman_active": true, "kinetic_energy": "O 72%, V 22%"}, {"frequency_cm-1": 346, "symmetry": "Bu (⊥ b)", "relative_intensity": 4, "raman_active": false, "kinetic_energy": "O 55%, V 29%, Si 16%"}, {"frequency_cm-1": 348, "symmetry": "Bg", "relative_intensity": null, "raman_active": true, "kinetic_energy": "O 53%, V 39%"}, {"frequency_cm-1": 357, "symmetry": "Au (∥ b)", "relative_intensity": 5, "raman_active": false, "kinetic_energy": "O 57%, V 30%"}, {"frequency_cm-1": 374, "symmetry": "Ag", "relative_intensity": null, "raman_active": true, "kinetic_energy": "O 59%, V 30%"}, {"frequency_cm-1": 382, "symmetry": "Au (∥ b)", "relative_intensity": 0, "raman_active": false, "kinetic_energy": "O 83%"}, {"frequency_cm-1": 389, "symmetry": "Bg", "relative_intensity": null, "raman_active": true, "kinetic_energy": "O 73%, Si 17%"}, {"frequency_cm-1": 390, "symmetry": "Ag", "relative_intensity": null, "raman_active": true, "kinetic_energy": "O 98%"}, {"frequency_cm-1": 406, "symmetry": "Bu (⊥ b)", "relative_intensity": 3, "raman_active": false, "kinetic_energy": "O 74%, V 20%"}, {"frequency_cm-1": 408, "symmetry": "Bg", "relative_intensity": null, "raman_active": true, "kinetic_energy": "O 57%, Si 28%, V 15%"}, {"frequency_cm-1": 427, "symmetry": "Au (∥ b)", "relative_intensity": 0, "raman_active": false, "kinetic_energy": "O 50%, Si 45%"}, {"frequency_cm-1": 437, "symmetry": "Ag", "relative_intensity": null, "raman_active": true, "kinetic_energy": "O 89%"}, {"frequency_cm-1": 441, "symmetry": "Bu (⊥ b)", "relative_intensity": 12, "raman_active": false, "kinetic_energy": "O 73%, V 24%"}, {"frequency_cm-1": 452, "symmetry": "Bg", "relative_intensity": null, "raman_active": true, "kinetic_energy": "O 80%"}, {"frequency_cm-1": 473, "symmetry": "Au (∥ b)", "relative_intensity": 11, "raman_active": false, "kinetic_energy": "O 93%"}, {"frequency_cm-1": 477, "symmetry": "Au (∥ b)", "relative_intensity": 34, "raman_active": false, "kinetic_energy": "O 86%"}, {"frequency_cm-1": 482, "symmetry": "Bu (⊥ b)", "relative_intensity": 70, "raman_active": false, "kinetic_energy": "O 70%, Si 21%"}, {"frequency_cm-1": 498, "symmetry": "Bg", "relative_intensity": null, "raman_active": true, "kinetic_energy": "O 85%"}, {"frequency_cm-1": 521, "symmetry": "Bu (⊥ b)", "relative_intensity": 0, "raman_active": false, "kinetic_energy": "O 61%, Si 31%"}, {"frequency_cm-1": 524, "symmetry": "Ag", "relative_intensity": null, "raman_active": true, "kinetic_energy": "O 72%, Si 28%"}, {"frequency_cm-1": 531, "symmetry": "Ag", "relative_intensity": null, "raman_active": true, "kinetic_energy": "O 71%, Si 23%"}, {"frequency_cm-1": 563, "symmetry": "Au (∥ b)", "relative_intensity": 3, "raman_active": false, "kinetic_energy": "O 71%, Si 27%"}, {"frequency_cm-1": 576, "symmetry": "Bg", "relative_intensity": null, "raman_active": true, "kinetic_energy": "O 71%, Si 26%"}, {"frequency_cm-1": 652, "symmetry": "Bu (⊥ b)", "relative_intensity": 32, "raman_active": false, "kinetic_energy": "O 67%, Si 32%"}, {"frequency_cm-1": 667, "symmetry": "Ag", "relative_intensity": null, "raman_active": true, "kinetic_energy": "O 70%, Si 29%"}, {"frequency_cm-1": 727, "symmetry": "Au (∥ b)", "relative_intensity": 21, "raman_active": false, "kinetic_energy": "Si 65%, O 35%", "motion": "stretches Si–O"}, {"frequency_cm-1": 745, "symmetry": "Bg", "relative_intensity": null, "raman_active": true, "kinetic_energy": "Si 68%, O 32%", "motion": "stretches Si–O"}, {"frequency_cm-1": 848, "symmetry": "Ag", "relative_intensity": null, "raman_active": true, "kinetic_energy": "O 77%, Si 23%", "motion": "stretches Si–O"}, {"frequency_cm-1": 848, "symmetry": "Bu (⊥ b)", "relative_intensity": 74, "raman_active": false, "kinetic_energy": "O 77%, Si 23%", "motion": "stretches Si–O"}, {"frequency_cm-1": 875, "symmetry": "Bg", "relative_intensity": null, "raman_active": true, "kinetic_energy": "O 77%, Si 23%", "motion": "stretches Si–O"}, {"frequency_cm-1": 892, "symmetry": "Au (∥ b)", "relative_intensity": 15, "raman_active": false, "kinetic_energy": "O 78%, Si 22%", "motion": "stretches Si–O"}, {"frequency_cm-1": 904, "symmetry": "Au (∥ b)", "relative_intensity": 22, "raman_active": false, "kinetic_energy": "O 89%", "motion": "stretches Si–O"}, {"frequency_cm-1": 914, "symmetry": "Bg", "relative_intensity": null, "raman_active": true, "kinetic_energy": "O 85%", "motion": "stretches Si–O"}, {"frequency_cm-1": 915, "symmetry": "Bu (⊥ b)", "relative_intensity": 100, "raman_active": false, "kinetic_energy": "O 67%, Si 33%", "motion": "stretches Si–O"}, {"frequency_cm-1": 959, "symmetry": "Ag", "relative_intensity": null, "raman_active": true, "kinetic_energy": "O 65%, Si 35%", "motion": "stretches Si–O"}, {"frequency_cm-1": 1017, "symmetry": "Bg", "relative_intensity": null, "raman_active": true, "kinetic_energy": "O 59%, Si 41%", "motion": "stretches Si–O"}, {"frequency_cm-1": 1036, "symmetry": "Ag", "relative_intensity": null, "raman_active": true, "kinetic_energy": "O 63%, Si 37%", "motion": "stretches Si–O"}, {"frequency_cm-1": 1040, "symmetry": "Bu (⊥ b)", "relative_intensity": 63, "raman_active": false, "kinetic_energy": "O 61%, Si 39%", "motion": "stretches Si–O"}, {"frequency_cm-1": 1054, "symmetry": "Au (∥ b)", "relative_intensity": 64, "raman_active": false, "kinetic_energy": "O 59%, Si 41%", "motion": "stretches Si–O"}]}, "structure": {"cell": {"a": 9.578, "b": 8.985, "c": 4.973, "beta": 100.28}, "sites": [["V", "4e", 0, 0.0936, 0.25], ["V", "4e", 0, 0.7263, 0.25], ["Si", "8f", 0.2007, 0.4103, 0.2916], ["O", "8f", 0.1248, 0.2679, 0.1453], ["O", "8f", 0.1272, 0.0928, 0.6483], ["O", "8f", 0.1475, 0.4434, 0.5891]], "relaxed_in": "r²SCAN+U (U = 1 eV on V)", "starting_structure": "a calculated one from the Materials Project"}, "ground_state": {"method": "r²SCAN+U", "program": "dft", "energy_above_hull_meV_per_atom": 19, "magnetic_order": "antiferromagnetic"}, "notes_on_the_results": {"notes": ["The Born charges, as means over directions and each element's atoms, are 2.06 for V, 3.42 for Si and −1.83 for O. A line's dipole needn't follow from the mean Born charges, since their principal values run from −2.55 to −1.14 for O."]}, "run_times": {"this_property": ["r²SCAN+U finite-difference Γ-point phonons with their ground state (20 atoms, 75 k-points, spin-polarised): 23 min on 16 vCPUs (AMD EPYC).", "r²SCAN+U single point with Berry-phase polarisation, 31 runs (20 atoms, 150 k-points, spin-polarised): 81 s to 2.8 min each on 16 vCPUs (AMD EPYC), summing to 63 min.", "HSE06 single point (20 atoms, 24 k-points, spin-polarised): 47 s on 16 vCPUs (AMD EPYC).", "HSE06 DFPT permittivity and Born charges with their ground state (20 atoms, 24 k-points, spin-polarised): 17 min on 32 vCPUs (AMD EPYC).", "Together these used 32 vCPU-hours."]}}